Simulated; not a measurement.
{"material": "amorphous Zr₇₃Cu₂₇", "family": "amorphous metals", "design": {"base": "Zr", "second": "Cu", "second_percent": 27, "third": null, "third_percent": 0, "fourth": null, "fourth_percent": 0}, "nominal_atomic_percent": {"Cu": 27.0, "Zr": 73.0}, "method": "The learned potential PET-MAD-S 1.6 cooled 6 melts of about 100 atoms (starting temperature 1600 to 2000 K) at 13 to 15 K/ps, with its pressure corrected to DFT's, to 45% of their starting temperature, and then to 300 K in a few ps. r²SCAN then relaxed each glass's atoms and volume at 0 K. So fast a quench leaves more disorder than a real glass has, and the composition may really crystallise or unmix. VASP then calculated the cells in r²SCAN at one k-point, without spin. A cell counts as relaxed if no force is over 0.15 eV/Å. For the moduli, our DFT code relaxed the atoms of each cell further, to a tolerance of 0.01 eV/Å, in r²SCAN at one k-point, at VASP's volume and with spin treated as in VASP. In the cells that gave moduli, atoms moved by up to 0.63 Å, so some of the moduli are of a slightly different structure from the other values'. Our DFT code then relaxed the atoms again under each of six strains, at ±1%. A cell gives no moduli if an atom then moves by over 0.15 Å. The cells that stay elastic may be stiffer than the others. One k-point is coarse for a metal, so a finer mesh could move the moduli either way. The moduli are Voigt's averages, an upper bound. Neighbours are counted within the mean of their solid-angle shells, and their means are over the atoms. The mean bond length averages each kind of bond's median. The formation energy is from the elements' crystals and molecules, whose runs had their own cutoff and k-meshes, with no correction.", "check_against_measurements": {"summary": "Against measurements on amorphous metals, this method's mean error, and its root-mean-square error in a change, were: density 3% high and 9% (31 cases); Young's modulus 9% low and 17% (58 cases, and 2 with no value). Over amorphous materials of all sorts, they were 1% high and 2% for 50 bond lengths, and 1% high and 13% for 53 coordination numbers. No formation energy or thermal conductivity was compared. Magnetisations were compared almost only for alloys rich in Fe, Co and Ni. The spins start parallel, so a dilute alloy can keep a moment here and really be no ferromagnet, as Co₄₅Y₅₅ did, with 0.12 T. Moduli for which DFT relaxed the atoms under strain, as here, weren't compared with measurements. In those that were, a learned potential proposed how the atoms shift, which relaxes them less fully, and so gives stiffer values. So this record's method is probably further below measured moduli, on average, than that comparison shows.", "properties": {"density": {"bar": "missed, with an error in a change of 9%, against a bar of 5.5% and 80% for predicting no change", "least_change_taken_as_resolved": "10%"}, "Young's modulus": {"bar": "unchecked", "least_change_taken_as_resolved": "22%"}}}, "density_g_per_cm3": {"mean": 6.914, "standard_error": 0.007, "cells": 6}, "youngs_modulus_gpa": {"mean": 55.057, "standard_error": 2.809, "cells": 4}, "mean_coordination": {"mean": 12.2, "standard_error": 0.055, "cells": 6}, "mean_bond_length_angstrom": {"mean": 3.054, "standard_error": 0.003, "cells": 6}, "formation_energy_ev_per_atom": {"mean": 0.019, "standard_error": 0.003, "cells": 6}, "reuss_lower_bound_on_youngs_modulus_gpa": 46.787, "neighbours": {"Cu": {"Cu": {"number": 2.099, "median_distance_angstrom": 2.617}, "Zr": {"number": 8.383, "median_distance_angstrom": 2.854}}, "Zr": {"Cu": {"number": 3.1, "median_distance_angstrom": 2.854}, "Zr": {"number": 9.735, "median_distance_angstrom": 3.216}}}, "notes_on_the_results": {"remarks": ["Cell 2 gave no elastic constants. An atom moved by over 0.15 Å under a strain of 1%, which doesn't count as elastic.", "Cell 3 gave no elastic constants. An atom moved by over 0.15 Å under a strain of 1%, which doesn't count as elastic."]}, "run_times": ["tight r²SCAN relaxation in our DFT code, 6 runs (97 to 103 atoms): 41 to 167 s each on 16 vCPUs (AMD EPYC, Intel Xeon).", "r²SCAN relaxations in our DFT code at a strain of each sign, 29 runs (97 to 103 atoms): 75 to 273 s each on 16 vCPUs (AMD EPYC, Intel Xeon)."]}